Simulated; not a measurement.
{"formula": "Mo2(PO4)3", "space_group": "P1", "property": "surface energy and band edges", "of": {"face": "(0 1 0)", "terminations": ["O, with P at 0.37 Å beneath it as cut", "O, with O at 0.12 Å and Mo at 0.25 Å beneath it as cut"]}, "method": {"name": "r²SCAN+U (U = 2.7 eV on Mo) on a slab", "program": "dft"}, "notes": ["The cut parts a slightly buckled plane of atoms, and a face that ends in the whole plane can have very different values.", "The cut breaks 7.5 Mo–O (1.96 to 2.07 Å) and 1.5 P–O (1.54 Å) bonds per nm², for the two new faces together.", "The slab's two sides differ, so its energy and stress are their means, and any pair of numbers is in the order of the terminations.", "In the slab, the orbitals that have a U started from the crystal's own filling. The free atoms were slightly shaken. The outer ions' other fillings weren't searched, and one may lie lower.", "The slab is bare and stoichiometric. A learned potential (PET-OMat) chose its cut and starting positions, from which r²SCAN+U relaxed it, with its middle held.", "The remaining notes are on the crystal's structure and ground state.", "The gap in r²SCAN+U may be too narrow, but a U on Mo or W can also open a gap in a crystal that is really a metal.", "r²SCAN+U can choose the wrong magnetic order, or give one to a crystal that really has none."], "caution": "Some of these results are doubtful; see the notes after them.", "values": {"mean_surface_energy_J_per_m2": null, "ionisation_energy_eV": null, "electron_affinity_eV": null}, "structure": {"cell": {"a": 8.566, "b": 8.608, "c": 8.887, "alpha": 61.16, "beta": 61.39, "gamma": 60.29}, "sites": [["Mo", "1a", 0, 0, 0], ["Mo", "1a", 0.2108, 0.2272, 0.3598], ["Mo", "1a", 0.4933, 0.5018, 0.511], ["Mo", "1a", 0.7141, 0.7217, 0.8646], ["P", "1a", 0.1071, 0.8238, 0.6909], ["P", "1a", 0.3167, 0.6134, 0.1857], ["P", "1a", 0.3946, 0.1084, 0.6813], ["P", "1a", 0.5965, 0.9047, 0.1779], ["P", "1a", 0.8246, 0.3932, 0.6821], ["P", "1a", 0.8816, 0.333, 0.1868], ["O", "1a", 0.0658, 0.2671, 0.2317], ["O", "1a", 0.1008, 0.8249, 0.8664], ["O", "1a", 0.1491, 0.8011, 0.1641], ["O", "1a", 0.1544, 0.9913, 0.5298], ["O", "1a", 0.2117, 0.0809, 0.842], ["O", "1a", 0.259, 0.6379, 0.6645], ["O", "1a", 0.2749, 0.4555, 0.1928], ["O", "1a", 0.3429, 0.5609, 0.3638], ["O", "1a", 0.3491, 0.1741, 0.5051], ["O", "1a", 0.4264, 0.2622, 0.6858], ["O", "1a", 0.4442, 0.0918, 0.2044], ["O", "1a", 0.495, 0.6312, 0.0267], ["O", "1a", 0.5551, 0.9222, 0.6917], ["O", "1a", 0.5727, 0.7371, 0.3433], ["O", "1a", 0.6014, 0.8957, 0.0085], ["O", "1a", 0.6373, 0.445, 0.6613], ["O", "1a", 0.7177, 0.3412, 0.3623], ["O", "1a", 0.7875, 0.922, 0.1405], ["O", "1a", 0.82, 0.5372, 0.7383], ["O", "1a", 0.8631, 0.1971, 0.8248], ["O", "1a", 0.8708, 0.5209, 0.0385], ["O", "1a", 0.9035, 0.1796, 0.1309], ["O", "1a", 0.9164, 0.8332, 0.7071], ["O", "1a", 0.9839, 0.3867, 0.5011]], "relaxed_in": "r²SCAN+U (U = 2.7 eV on Mo)", "starting_structure": "a calculated one from the Materials Project", "slab": {"atoms": 68, "thickness_A": 14.2, "surface_cell": {"a": 8.57, "b": 8.89, "gamma": 118.6}}}, "ground_state": {"method": "r²SCAN+U", "program": "dft", "energy_above_hull_meV_per_atom": 17, "magnetic_order": "ferrimagnetic", "kind_of_order_is_decided_in_this_method": false}, "notes_on_the_results": {"notes": ["Those differ slightly, which adds to the error of any difference between the runs, and can by itself fail a check.", "The slab, or the cell that it's set against, may not have kept the crystal's state of spins and orbitals, since the slab has under a quarter of that cell's gap. So its figures are unreliable, and none is given as a value.", "The remaining notes are on the crystal's structure and ground state.", "The crystal's relaxation began in space group C2 with 34 atoms in the primitive cell, and didn't keep that symmetry.", "Another structure of this formula, one from the Materials Project in space group P2_1/c, lies 17 meV per atom below the crystal.", "The magnetic order is undecided, since the lowest states are too close to rank with confidence.", "The gap depends on the order: in r²SCAN+U and on the same k-points, another state, with opposed spins and no net moment, has a gap that is 0.07 eV wider."], "on_the_method": {"known_error": "None applies, since it gives no value."}}, "run_times": {"this_property": ["The learned potential PET-OMat, first guess at the structure, which DFT may not use (34 atoms): 22 s on 4 vCPUs (AMD EPYC).", "The learned potential PET-OMat, screening and relaxations of candidate slabs, 5 runs: from 2.3 min (at most 96 atoms, 1 face) to 14 min (at most 200 atoms, 8 faces) on 16 vCPUs, summing to 35 min.", "r²SCAN+U single point, 29 runs (spin-polarised): from 27 s (34 atoms, 36 k-points) to 28 min (102 atoms, 49 k-points, cell with vacuum) on 16 vCPUs (AMD EPYC), summing to 4.2 h.", "r²SCAN+U relaxation in a fixed cell, 12 runs (spin-polarised): from 78 s (34 atoms, 36 k-points, 8 steps) to 30 min (102 atoms, 25 k-points, cell with vacuum, 12 steps) on 16 vCPUs (AMD EPYC), summing to 77 min.", "r²SCAN+U relaxation in a fixed cell, 2 runs (68 atoms, 4 k-points, spin-polarised, cell with vacuum): 31 min (18 steps) and 42 min (25 steps) on 16 vCPUs (AMD EPYC).", "r²SCAN+U single point with band energies, 2 runs (spin-polarised): 38 s (34 atoms, 3×3×3 k-mesh, bands at 1 k-point) and 6.5 min (102 atoms, 16 k-points, bands at 20 k-points, cell with vacuum) on 16 vCPUs (AMD EPYC).", "HSE06 single point with band energies, 2 runs (34 atoms, 3×3×3 k-mesh, bands at 5 k-points, spin-polarised): 2.0 to 2.1 min each on 32 vCPUs (AMD EPYC).", "PBEsol+U single point, 2 runs (34 atoms, 8 k-points, spin-polarised): 28 to 29 s each on 4 vCPUs (AMD EPYC).", "PBEsol+U search for the lowest filling of the orbitals (34 atoms, 8 k-points, spin-polarised, light settings): 3.1 min on 4 vCPUs (AMD EPYC).", "Together these used 120 vCPU-hours.", "These runs were for 6 cuts of its faces together."]}}